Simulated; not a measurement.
{"formula": "Ti3SiC2", "space_group": "P6_3/mmc", "property": "lattice thermal conductivity", "of": {"temperature_K": 600}, "method": {"name": "the phonons' Boltzmann equation with three-phonon, four-phonon and isotope scattering but none by electrons, and wave-like tunnelling between branches, on forces from r²SCAN", "program": "The DFT code, phono3py 4.13 and FourPhonon 1.3, with our own scripts for the force constants", "known_error": "In our test on six metals, against the lattice's part in published calculations that have the electrons' scattering, three came within 15% and three were about 2 to 4 times too high, and four carbides and nitrides that we checked for their high values were 4 to 9 times too high."}, "notes": ["The conductivity is a mean over directions, for the perfect lattice as it is at 0 K, whether or not that survives to this temperature.", "The force constants were fitted to the forces in 62 randomly displaced supercells, without the long-range forces of Born charges, which need a gap.", "In r²SCAN the crystal has no gap, or one of under 0.1 eV. Heat that electrons carry, which is most of a good metal's, is left out, and so is their scattering of phonons. In our test, InAs, InSb and black phosphorus, whose calculated gaps are under 0.1 eV, came within 13% of their measured conductivities. Cu, TiC and θ-TaN came within 15% of the lattice's part in published calculations that have that scattering, but W was 4 times as high. Al was about 2 to 3.5 times as high as published even without it.", "The strongest bonds set the cubic forces' share, which says little of a loosely held atom.", "The carriers' medians are weighted by the heat that each mode carries, and that of the free path needn't be the product of the other two. These medians follow whichever modes still carry the heat, so more scattering can raise them.", "Branches are counted from the lowest at each wavevector.", "The phonons' mesh has 675 wavevectors, and a listed mode's share of the heat is that of all its equivalent wavevectors together. The modes nearest Γ also stand for the longer waves that the mesh misses, so their shares, and those of the lowest frequencies, depend on the mesh.", "Tunnelling between branches is in the conductivity, and is left out of the shares of the heat and of the medians. Tunnelling isn't calculated again for any figure in grains, with one isotope or without four-phonon scattering.", "The grains' walls are taken to scatter every phonon.", "The heat capacity and the diffusivity too are the vibrations' alone.", "The supercells' electrons are smeared by 0.2 eV, which weakens any anomaly that comes from the Fermi surface.", "Wavevectors q are in the reciprocal axes of the conventional cell."], "values": {"conductivity_W_per_m_K": 8.9, "conductivity_by_axis_W_per_m_K": {"a": 9.8, "b": 9.8, "c": 7.2}, "isotopically_pure_conductivity_W_per_m_K": 9.1, "conductivity_in_100_nm_grains_W_per_m_K": 6.2, "lattice_thermal_diffusivity_mm2_per_s": 2.8, "isochoric_heat_capacity_MJ_per_m3_K": 3.17, "heat_carriers": {"median_free_path_nm": 24, "median_speed_km_per_s": 4.8, "median_lifetime_ps": 5.4, "percent_of_heat_capacity_that_carries_half_the_heat": 0.79}, "frequency_below_which_heat_is_carried_cm-1": {"50%": 106, "90%": 291}, "percent_of_heat_by_frequency_cm-1": {"0 to 50": 7, "50 to 100": 42, "100 to 150": 11, "150 to 200": 12, "200 to 250": 13, "250 to 300": 7, "300 to 350": 5, "over 350": 3}, "percent_of_heat_by_branch": {"1": 17, "2": 14, "3": 16, "4": 4, "5": 12, "6": 6, "7 to 36": 31}, "modes_that_carry_the_most_heat": [{"branch": 3, "at": "q = (1/15, 0, 0)", "equivalent_wavevectors": 6, "frequency_cm-1": 74, "speed_km_per_s": 8.4, "lifetime_ps": 20, "percent_of_heat": 8.3}, {"branch": 1, "at": "q = (1/15, 0, 1/3)", "equivalent_wavevectors": 12, "frequency_cm-1": 56, "speed_km_per_s": 5.0, "lifetime_ps": 24, "percent_of_heat": 5.8}, {"branch": 1, "at": "q = (1/15, 0, 0)", "equivalent_wavevectors": 6, "frequency_cm-1": 46, "speed_km_per_s": 5.4, "lifetime_ps": 27, "percent_of_heat": 4.6}, {"branch": 2, "at": "q = (1/15, 0, 1/3)", "equivalent_wavevectors": 12, "frequency_cm-1": 59, "speed_km_per_s": 5.5, "lifetime_ps": 16, "percent_of_heat": 4.5}, {"branch": 5, "at": "q = (1/15, 0, 1/3)", "equivalent_wavevectors": 12, "frequency_cm-1": 94, "speed_km_per_s": 8.5, "lifetime_ps": 6.4, "percent_of_heat": 4.3}, {"branch": 3, "at": "q = (0, 0, 1/3)", "equivalent_wavevectors": 2, "frequency_cm-1": 55, "speed_km_per_s": 8.6, "lifetime_ps": 30, "percent_of_heat": 3.6}, {"branch": 2, "at": "q = (1/15, 0, 0)", "equivalent_wavevectors": 6, "frequency_cm-1": 51, "speed_km_per_s": 6.0, "lifetime_ps": 17, "percent_of_heat": 3.5}, {"branch": 3, "at": "q = (1/15, 0, 1/3)", "equivalent_wavevectors": 12, "frequency_cm-1": 81, "speed_km_per_s": 5.1, "lifetime_ps": 11, "percent_of_heat": 1.9}], "heat_capacity_weighted_anharmonic_linewidth_percent_of_frequency": 2.5, "cubic_forces_at_classical_thermal_displacements_percent_of_harmonic": 17, "four_phonon_percent_of_heat_carrying_phonons_scattering": 6, "tunnelling_percent_of_conductivity": 4}, "structure": {"cell": {"a": 3.067, "c": 17.68}, "sites": [["Ti", "2a", 0, 0, 0], ["Ti", "4f", "1/3", "2/3", 0.1349], ["Si", "2b", 0, 0, 0.25], ["C", "4f", "1/3", "2/3", 0.5725]], "relaxed_in": "r²SCAN", "starting_structure": "a measured one from the Crystallography Open Database"}, "ground_state": {"method": "r²SCAN", "program": "dft", "energy_above_hull_meV_per_atom": 0, "magnetic_order": "none"}, "notes_on_the_results": {"notes": ["The conductivity would be 7% higher without four-phonon scattering, and 1% higher in the relaxation-time approximation.", "Our own correction for the longest sound waves, which phono3py's mesh samples poorly, gives 15% of the conductivity.", "A separate calculation of its harmonic spectrum, by frozen waves, found no imaginary mode at its own wavevectors."]}, "run_times": {"this_property": ["Drawing of randomly displaced supercells: 1 s on 4 vCPUs (Intel Xeon).", "r²SCAN single point, 66 runs: from 11 s (36 atoms, 50 k-points) to 2.6 min (60 atoms, 70 k-points) on 16 vCPUs, summing to 40 min.", "phono3py and FourPhonon, phonon Boltzmann transport with three-phonon scattering and randomly sampled four-phonon processes, after a fit of force constants to given forces (12 atoms, 675 three-phonon q-points): 2.9 min on 16 vCPUs (AMD EPYC).", "Together these used 12 vCPU-hours."]}}